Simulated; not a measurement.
{"series": "Responses to fields and strains: HfO2 with n Nb on cation sites and n N on anion sites, in a cell of 32 formula units, stress-free", "what_changes": "the number n", "about": "These values are gathered from the members' own records, and the series may have further members that aren't given here. A pair of members is compared in the methods that have both. The methods disagree on it if two put it in opposite orders, each by more than any stated margin, and it's otherwise too close to tell if one is within that margin. Signs are counted likewise. A percentage is null where the mean size is within the margin. Agreement between methods doesn't show that they're right.", "quantities": [{"quantity": "the polar phase's mean static permittivity", "methods_and_checks": ["DFT, for one domain at 0 K, from structures that the learned potential PET-MAD proposed. Each functional has its own relaxations. Against measurements, the static permittivity of stress-free cells in r²SCAN+rVV10 had errors of −31 to +145% (8 values) in HfO2 and its alloys and −11 to +27% (6 values) in ZrO2 and its alloys."], "members": [{"member": "n = 0 (Hf32O64)", "r²SCAN+rVV10": 20.9, "r²SCAN": 21.6, "PBEsol": 22.3, "LDA": 21.1, "HSE06": 20.8}, {"member": "n = 1 (Hf31NbO63N)", "r²SCAN+rVV10": 21.6, "r²SCAN": 22.3, "PBEsol": 22.9, "LDA": 21.7, "HSE06": 21.5}, {"member": "n = 2 (Hf30Nb2O62N2)", "r²SCAN+rVV10": 22.3, "r²SCAN": 23.1, "PBEsol": 23.6, "LDA": 22.3, "HSE06": 22.3}, {"member": "n = 4 (Hf28Nb4O60N4)", "r²SCAN+rVV10": 23.4, "r²SCAN": 24.3, "PBEsol": 24.8, "LDA": 23.3, "HSE06": 23.4}], "agreement": {"margin": 0.2, "all methods": {"on_each_member's_sign": {"agree": 4, "disagree": 0}, "on_each_pair's_order": {"agree": 6, "disagree": 0}}, "r²SCAN against r²SCAN+rVV10": {"on_each_member's_sign": {"agree": 4, "disagree": 0}, "on_each_pair's_order": {"agree": 6, "disagree": 0}, "mean_difference": 0.775, "mean_absolute_difference_as_percent_of_the_mean_size": 3.5, "mean_absolute_difference_in_changes_between_members_as_percent_of_their_mean_size": 8.5}, "PBEsol against r²SCAN+rVV10": {"on_each_member's_sign": {"agree": 4, "disagree": 0}, "on_each_pair's_order": {"agree": 6, "disagree": 0}, "mean_difference": 1.35, "mean_absolute_difference_as_percent_of_the_mean_size": 6.1, "mean_absolute_difference_in_changes_between_members_as_percent_of_their_mean_size": 4.9}, "LDA against r²SCAN+rVV10": {"on_each_member's_sign": {"agree": 4, "disagree": 0}, "on_each_pair's_order": {"agree": 6, "disagree": 0}, "mean_difference": 0.05, "mean_absolute_difference_as_percent_of_the_mean_size": 0.5, "mean_absolute_difference_in_changes_between_members_as_percent_of_their_mean_size": 12.2}, "HSE06 against r²SCAN+rVV10": {"on_each_member's_sign": {"agree": 4, "disagree": 0}, "on_each_pair's_order": {"agree": 6, "disagree": 0}, "mean_difference": -0.05, "mean_absolute_difference_as_percent_of_the_mean_size": 0.2, "mean_absolute_difference_in_changes_between_members_as_percent_of_their_mean_size": 4.9}}}, {"quantity": "the polar phase's e33, in C/m²", "methods_and_checks": ["DFT, for one domain at 0 K, from structures that the learned potential PET-MAD proposed. Each functional has its own relaxations. Signs are for an axis along the polarisation, as counted from the fluorite structure. This quantity wasn't checked against measurements in HfO2 or ZrO2."], "members": [{"member": "n = 0 (Hf32O64)", "r²SCAN+rVV10": -1.4, "r²SCAN": -1.27, "PBEsol": -1.34, "LDA": -1.47, "HSE06": -1.3}, {"member": "n = 1 (Hf31NbO63N)", "r²SCAN+rVV10": -1.38, "r²SCAN": -1.27, "PBEsol": -1.31, "LDA": -1.43, "HSE06": -1.31}, {"member": "n = 2 (Hf30Nb2O62N2)", "r²SCAN+rVV10": -1.39, "r²SCAN": -1.3, "PBEsol": -1.32, "LDA": -1.42, "HSE06": -1.36}, {"member": "n = 4 (Hf28Nb4O60N4)", "r²SCAN+rVV10": -1.21, "r²SCAN": -1.12, "PBEsol": -1.14, "LDA": -1.26, "HSE06": -1.17}], "agreement": {"margin": 0.015, "all methods": {"on_each_member's_sign": {"agree": 4, "disagree": 0}, "on_each_pair's_order": {"agree": 3, "disagree": 1, "too_close_to_tell": 2}}, "r²SCAN against r²SCAN+rVV10": {"on_each_member's_sign": {"agree": 4, "disagree": 0}, "on_each_pair's_order": {"agree": 3, "disagree": 0, "too_close_to_tell": 3}, "mean_difference": 0.105, "mean_absolute_difference_as_percent_of_the_mean_size": 7.8, "mean_absolute_difference_in_changes_between_members_as_percent_of_their_mean_size": 24.1}, "PBEsol against r²SCAN+rVV10": {"on_each_member's_sign": {"agree": 4, "disagree": 0}, "on_each_pair's_order": {"agree": 4, "disagree": 0, "too_close_to_tell": 2}, "mean_difference": 0.0675, "mean_absolute_difference_as_percent_of_the_mean_size": 5.0, "mean_absolute_difference_in_changes_between_members_as_percent_of_their_mean_size": 5.2}, "LDA against r²SCAN+rVV10": {"on_each_member's_sign": {"agree": 4, "disagree": 0}, "on_each_pair's_order": {"agree": 4, "disagree": 0, "too_close_to_tell": 2}, "mean_difference": -0.05, "mean_absolute_difference_as_percent_of_the_mean_size": 3.7, "mean_absolute_difference_in_changes_between_members_as_percent_of_their_mean_size": 20.7}, "HSE06 against r²SCAN+rVV10": {"on_each_member's_sign": {"agree": 4, "disagree": 0}, "on_each_pair's_order": {"agree": 3, "disagree": 0, "too_close_to_tell": 3}, "mean_difference": 0.06, "mean_absolute_difference_as_percent_of_the_mean_size": 4.5, "mean_absolute_difference_in_changes_between_members_as_percent_of_their_mean_size": 41.4}}}, {"quantity": "the polar phase's d33 with its plane clamped, in pm/V", "methods_and_checks": ["DFT, for one domain at 0 K, from structures that the learned potential PET-MAD proposed. Each functional has its own relaxations. Signs are for an axis along the polarisation, as counted from the fluorite structure. This quantity wasn't checked against measurements in HfO2 or ZrO2."], "members": [{"member": "n = 0 (Hf32O64)", "r²SCAN+rVV10": -3.42, "r²SCAN": -3.1, "PBEsol": -3.42, "LDA": -3.64, "HSE06": -3.11}, {"member": "n = 1 (Hf31NbO63N)", "r²SCAN+rVV10": -3.36, "r²SCAN": -3.08, "PBEsol": -3.34, "LDA": -3.51, "HSE06": -3.14}, {"member": "n = 2 (Hf30Nb2O62N2)", "r²SCAN+rVV10": -3.38, "r²SCAN": -3.15, "PBEsol": -3.34, "LDA": -3.47, "HSE06": -3.24}, {"member": "n = 4 (Hf28Nb4O60N4)", "r²SCAN+rVV10": -2.91, "r²SCAN": -2.68, "PBEsol": -2.86, "LDA": -3.03, "HSE06": -2.78}], "agreement": {"margin": 0.05, "all methods": {"on_each_member's_sign": {"agree": 4, "disagree": 0}, "on_each_pair's_order": {"agree": 3, "disagree": 1, "too_close_to_tell": 2}}, "r²SCAN against r²SCAN+rVV10": {"on_each_member's_sign": {"agree": 4, "disagree": 0}, "on_each_pair's_order": {"agree": 3, "disagree": 0, "too_close_to_tell": 3}, "mean_difference": 0.265, "mean_absolute_difference_as_percent_of_the_mean_size": 8.1, "mean_absolute_difference_in_changes_between_members_as_percent_of_their_mean_size": 20.6}, "PBEsol against r²SCAN+rVV10": {"on_each_member's_sign": {"agree": 4, "disagree": 0}, "on_each_pair's_order": {"agree": 4, "disagree": 0, "too_close_to_tell": 2}, "mean_difference": 0.0275, "mean_absolute_difference_as_percent_of_the_mean_size": 0.8, "mean_absolute_difference_in_changes_between_members_as_percent_of_their_mean_size": 11.0}, "LDA against r²SCAN+rVV10": {"on_each_member's_sign": {"agree": 4, "disagree": 0}, "on_each_pair's_order": {"agree": 4, "disagree": 0, "too_close_to_tell": 2}, "mean_difference": -0.145, "mean_absolute_difference_as_percent_of_the_mean_size": 4.4, "mean_absolute_difference_in_changes_between_members_as_percent_of_their_mean_size": 27.1}, "HSE06 against r²SCAN+rVV10": {"on_each_member's_sign": {"agree": 4, "disagree": 0}, "on_each_pair's_order": {"agree": 3, "disagree": 0, "too_close_to_tell": 3}, "mean_difference": 0.2, "mean_absolute_difference_as_percent_of_the_mean_size": 6.1, "mean_absolute_difference_in_changes_between_members_as_percent_of_their_mean_size": 40.0}}}, {"quantity": "the tetragonal phase's mean static permittivity", "methods_and_checks": ["DFT, for one domain at 0 K, from structures that the learned potential PET-MAD proposed. Each functional has its own relaxations. Against measurements, the static permittivity of stress-free cells in r²SCAN+rVV10 had errors of −31 to +145% (8 values) in HfO2 and its alloys and −11 to +27% (6 values) in ZrO2 and its alloys."], "members": [{"member": "n = 0 (Hf32O64)", "r²SCAN+rVV10": 79.6, "r²SCAN": 122.1, "PBEsol": 85.4, "LDA": 56.2, "HSE06": 81.3}, {"member": "n = 1 (Hf31NbO63N)", "note": "In r²SCAN and HSE06 the tetragonal cell has distorted with the cell's own period, and only 48% of the Hf and Zr that could have eight bonds keep them. That can halve its permittivity. The other methods are in a less distorted form.", "r²SCAN+rVV10": 78.3, "r²SCAN": 29.8, "PBEsol": 84.6, "LDA": 55.3, "HSE06": 27.8}, {"member": "n = 2 (Hf30Nb2O62N2)", "note": "In r²SCAN, PBEsol and HSE06 the tetragonal cell has distorted with the cell's own period, and only 30 to 47% of the Hf and Zr that could have eight bonds keep them. That can halve its permittivity. The other methods are in a less distorted form. In r²SCAN+rVV10 the tetragonal cell would deform if it were wholly free, so its permittivity is only that of a held cell. The other methods weren't tested for that.", "PBEsol": 33.3, "LDA": 55.7, "HSE06": 28.6}, {"member": "n = 4 (Hf28Nb4O60N4)", "note": "In every method the tetragonal cell has distorted with the cell's own period, and only 61 to 79% of the Hf and Zr that could have eight bonds keep them. That can halve its permittivity.", "r²SCAN+rVV10": 48.5, "r²SCAN": 44.2, "PBEsol": 45.3, "LDA": 54.6, "HSE06": 40.1}]}, {"quantity": "the monoclinic phase's mean static permittivity", "methods_and_checks": ["DFT, for one domain at 0 K, from structures that the learned potential PET-MAD proposed. Each functional has its own relaxations. Against measurements, the static permittivity of stress-free cells in r²SCAN+rVV10 had errors of −31 to +145% (8 values) in HfO2 and its alloys and −11 to +27% (6 values) in ZrO2 and its alloys."], "members": [{"member": "n = 0 (Hf32O64)", "r²SCAN+rVV10": 17.3, "r²SCAN": 17.6, "PBEsol": 18.2, "LDA": 17.5, "HSE06": 17.0}, {"member": "n = 1 (Hf31NbO63N)", "r²SCAN+rVV10": 17.8, "r²SCAN": 18.2, "PBEsol": 18.8, "LDA": 17.9, "HSE06": 17.5}, {"member": "n = 2 (Hf30Nb2O62N2)", "r²SCAN+rVV10": 18.3, "r²SCAN": 18.7, "PBEsol": 19.2, "LDA": 18.4, "HSE06": 18.0}, {"member": "n = 4 (Hf28Nb4O60N4)", "r²SCAN+rVV10": 19.6, "r²SCAN": 20.0, "PBEsol": 20.6, "LDA": 19.5, "HSE06": 19.3}], "agreement": {"margin": 0.2, "all methods": {"on_each_member's_sign": {"agree": 4, "disagree": 0}, "on_each_pair's_order": {"agree": 6, "disagree": 0}}, "r²SCAN against r²SCAN+rVV10": {"on_each_member's_sign": {"agree": 4, "disagree": 0}, "on_each_pair's_order": {"agree": 6, "disagree": 0}, "mean_difference": 0.375, "mean_absolute_difference_as_percent_of_the_mean_size": 2.1, "mean_absolute_difference_in_changes_between_members_as_percent_of_their_mean_size": 4.1}, "PBEsol against r²SCAN+rVV10": {"on_each_member's_sign": {"agree": 4, "disagree": 0}, "on_each_pair's_order": {"agree": 6, "disagree": 0}, "mean_difference": 0.95, "mean_absolute_difference_as_percent_of_the_mean_size": 5.2, "mean_absolute_difference_in_changes_between_members_as_percent_of_their_mean_size": 5.4}, "LDA against r²SCAN+rVV10": {"on_each_member's_sign": {"agree": 4, "disagree": 0}, "on_each_pair's_order": {"agree": 6, "disagree": 0}, "mean_difference": 0.075, "mean_absolute_difference_as_percent_of_the_mean_size": 0.7, "mean_absolute_difference_in_changes_between_members_as_percent_of_their_mean_size": 12.2}, "HSE06 against r²SCAN+rVV10": {"on_each_member's_sign": {"agree": 4, "disagree": 0}, "on_each_pair's_order": {"agree": 6, "disagree": 0}, "mean_difference": -0.3, "mean_absolute_difference_as_percent_of_the_mean_size": 1.6, "mean_absolute_difference_in_changes_between_members_as_percent_of_their_mean_size": 0.0}}}]}